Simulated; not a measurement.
{"formula": "Na3VO4·3H2O", "space_group": "R3", "property": "point defect", "of": {"defect": "Na vacancy"}, "method": {"name": "r²SCAN supercell at one k-point, searched from several starting structures in PBEsol, corrected for its size, and set against HSE06's band edges", "program": "VASP 6.6.1, with our DFT code for the band edges and the permittivity, and pydefect 0.10.1 for the correction"}, "notes": ["Charges from +1 to −1 were calculated, in a supercell of 102 atoms whose images lie 10.1 Å apart. There, at one mean-value k-point, away from Γ, VASP relaxed six defect structures with PBEsol, and then, with r²SCAN, the best at each charge that the defect held. A relaxation stops, often at its first step in the second functional, once it is predicted to gain under 4 meV more in the first or 8 meV in the second, and that gain is counted. One that runs out of steps may have up to 50 meV left. The size correction (after Kumagai and Oba) uses a static permittivity of 6.6 to 6.9 by axis.", "The remaining notes are on the crystal's structure and ground state.", "In a chromate or an alkali metal's vanadate, the gap in r²SCAN can be too wide, as four were by 15 to 23% in our tests."], "caution": "Some of these results are doubtful; see the notes after them.", "values": {"stable_charges": null, "transition_levels": null, "formation_energy_with_fermi_level_at_valence_band_top_eV": null, "formation_energy_with_fermi_level_in_mid_gap_eV": null}, "structure": {"cell": {"a": 8.438, "c": 7.711}, "sites": [["Na", "9b", 0.0188, 0.2317, 0], ["V", "3a", 0, 0, 0.5888], ["O", "3a", 0, 0, 0.8089], ["O", "9b", 0.0831, 0.2171, 0.5048], ["O", "9b", 0.1243, 0.6891, 0.8624], ["H", "9b", 0.0145, 0.6748, 0.1863], ["H", "9b", 0.0371, 0.8336, 0.3049]], "relaxed_in": "r²SCAN", "starting_structure": "a calculated one from the Materials Project"}, "ground_state": {"method": "r²SCAN", "program": "our DFT code", "energy_above_hull_meV_per_atom": 0, "magnetic_order": "none"}, "notes_on_the_results": {"notes": ["The band edges are HSE06's, by our DFT code, 5.7 eV apart. Aligned by the mean electrostatic potential, HSE06's valence-band top lies 0.72 eV below r²SCAN's, and its conduction-band bottom 0.59 eV above r²SCAN's, whose gap is 4.40 eV with the supercell's settings. Unless it is said below, a deep level stays put while those edges move, so its depth changes by that edge's shift.", "The defect's levels aren't settled, since at a charge of +1 and 0 a run didn't finish or didn't settle.", "The study goes on without counting those runs of the defect, so none of the numbers below is settled. That leaves no calculated state at a charge of +1, though one there may be stable. It may lie far lower, so any formation energy below may be far too high, and any charge beyond those that were calculated is a guess. As the Fermi level rises through the gap, the defect's charge goes from 0 to −1. (0/−1) lies 1.44 eV above the valence-band top and 4.27 eV below the conduction-band bottom: its hole traps itself on and around one O (one with 3 Na and 1 V neighbours). That comes from the closed shell's own orbital, counted from the band edge, which avoids the self-interaction that spreads such a carrier. This level moves with that edge, so HSE06's shift is no part of its depth.", "At a charge of −1, its 6 nearest O (at first 2.29 to 2.60 Å away) move about 0.15 Å outwards, and its 4 nearest H (at first 2.69 to 2.73 Å away) move by under 0.05 Å on average. At a charge of 0 the defect has the trapped hole. 60% of its orbital is on one O, with 26% on another O nearby. The first O's bond to V, of 1.71 Å, lengthens by 0.07 Å, and its 3 bonds to Na, of 2.35 to 2.39 Å, lengthen by between 0.07 and 0.14 Å. At another O, the angle between its two bonds opens from 126° to 136°.", "Formation energy, not settled: 0.47 eV with the Fermi level in mid-gap (1.88 eV at the valence-band top and −2.38 eV at the conduction-band bottom), under the conditions of growth that favour the defect most, with a chemical potential, counted from the element at 0 K, of −2.73 eV for Na, in equilibrium with O₂ gas at 1000 K and 1 bar, solid H₂O from the Materials Project and solid NaVO₃ from the Materials Project. Under the conditions that favour it least, it costs 0.90 eV more. Where the energy is below zero, the defect would form until it had moved the Fermi level.", "At a charge of 0 the defect can capture an electron from the conduction-band bottom, which frees 4.27 eV. Its luminescence isn't settled, since its levels aren't, so these numbers are only for information. The atoms then move, by 2.1 amu^½ Å in mass-weighted distance, and give 0.98 eV to phonons, so the emission peaks at 3.28 eV. Of that relaxation, 0.39 eV is the correction for the cell's size, mostly for the ions' polarisation beyond it. The motion and its forces are only those within the cell. By the forces that set off that motion, the phonons' mean energy is 116 meV, and so the Huang–Rhys factor is 8.5. That makes the band 0.79 eV wide at half its height in the cold, and 0.80 eV at 300 K. The two states' parabolas cross 2.7 eV up, which is the classical barrier to capture without light. Any error in HSE06's gap passes into these energies.", "At a charge of +1 and 0 at least one starting structure didn't settle, or rearranged the whole cell, and is left out."], "on_the_method": {"known_error": "This sort of defect wasn't checked systematically, but donors' levels deeper than 0.1 eV were 0.4 eV from measured ones on average, and anion vacancies' 0.6 eV; formation energies were 0.5 eV off for Schottky and Frenkel pairs, nearly all in halides, and a like calculation of neutral oxygen vacancies was 0.8 eV off."}}, "run_times": {"this_property": ["Our DFT code, r²SCAN single point (17 atoms, 4×4×4 k-mesh): 8 s on 4 vCPUs (Intel Xeon).", "Our DFT code, HSE06 single point with band energies (17 atoms, 54 k-points, bands at 3 k-points): 36 s on 16 vCPUs (Intel Xeon).", "Our DFT code, r²SCAN single point with band energies (17 atoms, 128 k-points, bands at 4 k-points): 10 s on 4 vCPUs (Intel Xeon).", "Our DFT code, r²SCAN DFPT Γ-point phonons, permittivity and Born charges with their ground state (17 atoms, 4×4×4 k-mesh, further k-points of its own for the field's response): 22 s on 16 vCPUs (AMD EPYC).", "pydefect, finite-size charge corrections, 15 runs: 2 to 5 s each on 4 vCPUs, summing to 38 s.", "Its runs, timed or not, include those on the perfect crystal, and any on an element, but not those behind its hull of competing phases."]}}